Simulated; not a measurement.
{"formula": "K2MnU3O11", "space_group": "R-3c", "property": "relaxed structure and formation energy", "method": {"name": "r²SCAN+U (U = 1.7 eV on Mn and 1 eV on uranium)", "program": "dft", "known_error": "On oxides and halides of Ce and uranium in our tests, it missed measured formation enthalpies by 0.04 eV per atom on average."}, "notes": ["A learned potential took the relaxation's first steps, and DFT finished it. No distortion of lower symmetry was looked for, except any that an order of spins or orbitals brings, so the crystal may be unstable against one.", "The values with spin–orbit coupling rest on a further run, with no atom moved and the spins started along c. All the others leave it out.", "The hull is built from a list of measured and predicted phases of these elements, in the same method. Most of those were relaxed by a learned potential and then loosely by DFT, which in a few left the potential's cell as it was.", "The energies of the metals with a U, and of O₂, F₂ and Cl₂, each have a shift that is fitted to measured formation enthalpies.", "A label such as O1 counts that element's sites, in the structure's order.", "The formation energy is relative to bcc K, Mn's fitted energy, uranium's fitted energy and O₂'s fitted energy.", "Our list of phases has no other structure of this formula, so none was compared.", "Uranium has no stable isotope, so this crystal is radioactive.", "The formation energy isn't corrected for spin–orbit coupling.", "In our tests on oxides of divalent Mn or Ni, the gap in r²SCAN with a U was mostly too narrow, by up to 1.8 eV.", "With spin–orbit coupling a gap in r²SCAN+U is usually too narrow, so it needn't be nearer the real one than the gap without.", "r²SCAN+U can choose the wrong magnetic order, or give one to a crystal that really has none."], "caution": "Some of these results are doubtful; see the notes after them.", "values": {"formation_energy_eV_per_atom": -2.977, "energy_above_hull_meV_per_atom": 0, "band_gap_eV": 1.88, "gap_is_direct": false, "least_direct_gap_eV": 1.92, "density_g_per_cm3": 6.82, "volume_Å3_per_atom": 14.66, "magnetic_order": "ferromagnetic", "kind_of_order_is_decided_in_this_method": true, "net_moment_μB_per_formula_unit": 5.0, "band_gap_with_spin_orbit_eV": 1.54, "dimensions_of_bonding": 3, "is_polar": false, "nearest_neighbours_Å": {"U–O": 1.91, "Mn–O": 2.2, "K–O": 2.8}, "neighbours": {"K": "10 O (6 at 2.80, 1 at 2.83 and 3 at 3.37 Å)", "Mn": "6 O at 2.20 Å [MnO₆ octahedron, angles 87 to 93°]", "U": "7 O (2 at 1.91, 4 at 2.21 to 2.22 and 1 at 2.63 Å, the nearest two 174° apart) [distorted UO₇ pentagonal bipyramid]", "O1": "3 U at 2.22 Å and 1 K at 2.83 Å", "O2": "3 U (2 at 2.21 and 1 at 2.63 Å, the nearest two 155° apart) and 2 K at 3.37 Å", "O3": "1 U at 1.91 Å, 1 Mn at 2.20 Å and 2 K at 2.80 Å"}, "shortest_distances_of_other_pairs_Å": {"Mn–U": 3.77, "U–U": 3.78, "K–U": 3.82, "K–Mn": 3.95, "K–K": 3.97}, "lowest_mixture_of_other_formulas": [{"formula": "K2U2O7", "space_group": "P2_1", "share_of_atoms": 0.586, "formation_energy_eV_per_atom": -3.027, "structure_is_from": "the Materials Project"}, {"formula": "U13O34", "space_group": "Amm2", "share_of_atoms": 0.173, "formation_energy_eV_per_atom": -3.41, "structure_is_from": "the Materials Project"}, {"formula": "Mn2O3", "space_group": "Pbca", "share_of_atoms": 0.147, "formation_energy_eV_per_atom": -2.018, "structure_is_from": "the Materials Project"}, {"formula": "K2U4O11", "space_group": "R-3c", "share_of_atoms": 0.094, "formation_energy_eV_per_atom": -3.32, "structure_is_by_analogy": true}], "energy_above_that_mixture_meV_per_atom": -5}, "measured": ["Measured at an unlisted temperature: a = 6.828 Å and c = 36.835 Å (Read et al., Inorganic Chemistry, 2015; COD 4343629). The relaxed volume is 0.5% larger. In the measured cell, the relaxed fractional coordinates put every atom within 0.02 Å of its measured place.", "Measured: volume 14.58 Å³/atom (296 K, diffraction)."], "structure": {"cell": {"a": 6.841, "c": 36.893}, "sites": [["K", "12c", 0, 0, 0.1715], ["Mn", "6b", 0, 0, 0], ["U", "18e", 0.364, 0, 0.25], ["O", "12c", 0, 0, 0.0948], ["O", "18e", 0.7482, 0, 0.25], ["O", "36f", 0.0185, 0.2796, 0.5323]], "relaxed_in": "r²SCAN+U (U = 1.7 eV on Mn and 1 eV on uranium)", "before_relaxation": {"source": "a measured one from the Crystallography Open Database", "space_group": "R-3c", "cell": {"a": 6.828, "c": 36.835}, "sites": [["K", "12c", 0, 0, 0.172], ["Mn", "6b", 0, 0, 0], ["U", "18e", 0.3651, 0, 0.25], ["O", "12c", 0, 0, 0.0946], ["O", "18e", 0.7464, 0, 0.25], ["O", "36f", 0.0209, 0.2817, 0.5325]]}}, "notes_on_the_results": {"notes": ["Through its 6 O, Mn shares corners with 6 U. Through its 7 O, U shares edges with 4 U, and corners with 2 Mn and 2 U. That count leaves out K.", "The relaxed crystal is itself among the listed phases, one from the Materials Project, and the Materials Project or the COD lists a sample in its space group.", "Occupations of the d and f shells' natural orbitals, out of 1 for each spin, with U = 1.7 eV on Mn and 1 eV on uranium: Mn, majority 1.00 × 2, 0.99, 0.98 × 2 and minority 0.08 × 2, 0.02 × 3; U, majority 0.46, 0.22 × 2, 0.17, 0.12, 0.09, 0.03 and minority 0.43, 0.21, 0.20, 0.16, 0.12, 0.08, 0.03.", "The band gap is indirect, from Γ to a point near k = (0.32, 0.34, 0.23). Both edges of the gap belong to the majority spin. The least direct gap within one spin lies at Γ. Here k is in the reciprocal axes of the conventional cell.", "Its band edges weren't searched for again with spin–orbit coupling, so its gap with that may be too wide."]}, "run_times": {"relaxation_and_ground_state": ["The learned potential PET-OMat, first guess at the structure, which DFT may not use (34 atoms): 12 s on 4 vCPUs (AMD EPYC).", "r²SCAN+U single point, 2 runs (34 atoms, 25 k-points, spin-polarised): 46 s (light settings) and 63 s on 4 vCPUs (AMD EPYC).", "r²SCAN+U single point, 11 runs (spin-polarised): from 18 s (34 atoms, 25 k-points, light settings) to 7.7 min (68 atoms, 64 k-points) on 16 vCPUs (AMD EPYC), summing to 20 min.", "r²SCAN+U relaxation (34 atoms, 25 k-points, spin-polarised, 8 steps): 1.9 min on 16 vCPUs (AMD EPYC).", "r²SCAN+U single point with band energies, 3 runs (34 atoms, spin-polarised): from 27 s (16 k-points, bands at 10 k-points) to 97 s (128 k-points, bands at 27 k-points) on 16 vCPUs (AMD EPYC), summing to 3.3 min.", "r²SCAN+U+SOC single point with band energies (34 atoms, 16 k-points, bands at 10 k-points): 3.2 min on 16 vCPUs (AMD EPYC).", "Together these used 7.7 vCPU-hours."]}}